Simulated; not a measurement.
{"material": "amorphous Zr₈₈Y₁₂ oxynitride with 23% N", "nominal_atomic_percent": {"N": 14.61, "O": 48.9, "Y": 4.38, "Zr": 32.12}, "how_its_cells_were_made": "The learned potential PET-MAD-S 1.6 cooled 6 melts of about 98 atoms (starting temperature 3500 to 4200 K) at 92 to 270 K/ps, with its pressure corrected to DFT's, to 45% of their starting temperature, and then to 300 K in a few ps. VASP, in r²SCAN+rVV10 without spin, then relaxed each glass's atoms and volume at 0 K. Springs kept the hot anions from pairing. So fast a quench leaves more disorder than a real glass has, and the composition may really crystallise or unmix.", "cell": "Number 3 of 6. One cell's values scatter about the glass's.", "atoms_in_the_cell": {"N": 14, "O": 49, "Y": 4, "Zr": 32}, "structure": {"method": "A learned potential's quench, last relaxed in r²SCAN+rVV10 by our DFT code.", "cubic_cell_side_angstrom": 10.835, "positions_angstrom": {"N": [[4.12, 7.38, 6.94], [9.38, 9.77, 7.13], [9.72, 6.98, 6.72], [4.27, 9.54, 9.19], [2.05, 5.38, 6.5], [2.88, 2.55, 0.24], [1.37, 8.06, 4.16], [2.78, 2.34, 3.02], [3.36, 10.41, 3.53], [0.58, 0.13, 1.71], [9.47, 7.96, 1.9], [5.77, 4.89, 4.94], [6.61, 7.8, 1.73], [1.44, 7.97, 6.86]], "O": [[7.1, 6.89, 7.25], [6.35, 10.41, 1.82], [5.57, 2.12, 1.53], [7.36, 1.32, 7.39], [0.98, 10.35, 8.31], [2.19, 2.15, 8.11], [10.21, 4.22, 8.24], [3.08, 5.08, 3.88], [8.2, 2.69, 2.06], [4.74, 1.97, 5.49], [3.98, 7.58, 1.44], [9.39, 7.15, 9.35], [4.57, 4.26, 7.36], [7.29, 2.12, 4.73], [9.6, 9.61, 4.38], [1.49, 7.82, 9.51], [0.62, 5.86, 3.36], [4.03, 7.61, 4.14], [7.08, 9.44, 9.99], [6.73, 6.86, 9.81], [5.45, 5.01, 1.98], [8.0, 5.58, 1.08], [1.56, 8.21, 1.47], [8.03, 4.01, 6.63], [3.74, 10.54, 6.46], [10.21, 1.8, 4.08], [9.68, 9.59, 10.05], [2.09, 4.61, 9.13], [8.66, 0.2, 2.39], [2.45, 5.03, 1.4], [7.57, 7.72, 4.37], [4.01, 10.11, 1.03], [10.73, 2.22, 0.05], [2.2, 10.72, 10.42], [7.44, 1.51, 10.01], [4.59, 1.45, 8.93], [10.78, 4.42, 5.38], [10.73, 5.47, 0.25], [7.79, 4.2, 9.24], [4.06, 6.96, 9.75], [9.74, 1.07, 8.84], [6.44, 10.18, 4.2], [1.38, 10.69, 5.42], [0.14, 3.62, 2.19], [10.01, 2.15, 6.55], [5.03, 4.3, 10.47], [1.76, 2.68, 5.45], [6.72, 9.44, 7.33], [8.8, 4.91, 3.67]], "Y": [[5.96, 0.24, 6.08], [7.07, 3.52, 0.33], [5.62, 0.25, 10.59], [6.92, 5.92, 3.32]], "Zr": [[5.52, 8.01, 8.4], [9.85, 5.71, 1.96], [7.88, 9.12, 2.91], [5.45, 6.41, 0.5], [2.55, 6.62, 8.16], [6.94, 1.28, 2.84], [8.54, 5.78, 8.16], [8.71, 2.68, 8.26], [0.22, 9.11, 2.72], [3.93, 3.58, 1.7], [10.05, 1.72, 2.03], [2.98, 8.62, 10.66], [8.2, 8.26, 6.17], [2.99, 1.19, 4.84], [8.26, 7.93, 0.03], [4.07, 5.73, 5.62], [1.02, 3.62, 7.17], [8.15, 10.59, 8.67], [0.5, 6.55, 5.51], [6.04, 3.45, 6.17], [10.35, 0.24, 5.73], [3.79, 3.28, 9.17], [2.48, 6.82, 2.76], [1.42, 3.86, 3.81], [1.13, 3.95, 0.11], [9.07, 3.34, 4.93], [10.74, 8.46, 8.19], [2.99, 0.16, 8.37], [4.82, 9.23, 2.69], [2.59, 0.7, 1.63], [0.21, 0.26, 10.15], [2.78, 8.84, 5.49]]}}, "density": {"method": "The volume that VASP's r²SCAN+rVV10 gave after the learned potential's quench.", "known_error": "It was 4% from the measured density (root mean square) in 45 oxide glasses and dense films.", "g_per_cm3": 5.55}, "thermal_conductivity": {"method": "Calculated by the harmonic theory of Allen and Feldman, in r²SCAN+rVV10 without spin, by our plane-wave PAW DFT code. That relaxed the cell's atoms again at its volume, to 0.003 eV/Å, and found its force constants by perturbation theory, at 500 eV and Γ. They were interpolated to 4×4×4 wavevectors, with the long-ranged forces of the Born charges. A mode's diffusivity sums its couplings to the others by the heat flux, and we gave that sum's delta function a Gaussian's standard deviation of 1.1 meV, which is four spacings of the lower half of the modes. The modes have Bose–Einstein statistics, and the structure is frozen at every temperature. Anharmonicity, the long free paths of sound waves, any electrons' heat and a film's interfaces are left out.", "known_error": "It usually reads low, and it failed its check on films. For about 55 bulk oxide glasses at room temperature, it gave a median 0.8 of the measured value, and 0.65 to 1.1 for eight in ten. About a quarter of those were measured as diffusivities, which we multiplied by our own heat capacities. For 19 oxide and nitride films the median was 0.8 too, but that range was 0.5 to 1.6, and it predicted the changes between one laboratory's films no better than assuming none. In–Zn and In–Ga–Zn oxides read 0.45 to 0.75, and no oxide of Hf or Zr could be checked. Other temperatures are nearly unchecked, and the cold values can be much lower still, as Si₃N₄'s was at 100 K.", "at_300_k_w_per_m_k": 1.06, "along_x_y_and_z_at_300_k_w_per_m_k": [1.05, 1.06, 1.06], "by_temperature_w_per_m_k": {"100 K": 0.524, "150 K": 0.737, "200 K": 0.885, "250 K": 0.987, "300 K": 1.06, "400 K": 1.14, "500 K": 1.19, "600 K": 1.22}}, "dielectric_response": {"method": "Perturbation theory in r²SCAN+rVV10 by our DFT code, on a shifted 2×2×2 mesh, with the ions' part from the harmonic modes at Γ. One soft mode can dominate that part in a cell.", "known_error": "These weren't themselves checked against measurements. In 356 oxide cells both constants were a median 2% above those of a method in VASP, whose static constant erred by about 25% against measured oxides. That one was 1.6 to 1.8 times too high for five of nine films with much La or Zr, and only 0.4 to 0.6 of the four highest measured constants, those of Nb₂O₅, SrTa₂O₆, LaLuO₃ and a bismuth borate.", "electronic_dielectric_constant": 5.4, "static_dielectric_constant": 26.5, "mean_born_charges_e": {"N": -3.28, "O": -2.67, "Y": 4.07, "Zr": 5.01}}, "notes_on_the_results": {"remarks": ["4 of the 6 melts showed Bragg peaks at first, and ended amorphous only when cooled again, faster."]}, "run_times": ["r²SCAN+rVV10 relaxation, perturbation theory with a field and Allen–Feldman sums in our DFT code (99 atoms): 566 s on 16 vCPUs (AMD EPYC)."]}